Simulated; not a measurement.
{"material": "amorphous Zr₆₆Ni₃₄", "nominal_atomic_percent": {"Ni": 34.0, "Zr": 66.0}, "how_its_cells_were_made": "The learned potential PET-MAD-S 1.6 cooled 6 melts of about 100 atoms (starting temperature 1800 to 2000 K) at 14 to 16 K/ps, with its pressure corrected to DFT's, to 45% of their starting temperature, and then to 300 K in a few ps. VASP, in r²SCAN at one k-point, without spin, then relaxed each glass's atoms and volume at 0 K. So fast a quench leaves more disorder than a real glass has, and the composition may really crystallise or unmix.", "cell": "Number 3 of 6. One cell's values scatter about the glass's.", "atoms_in_the_cell": {"Ni": 34, "Zr": 66}, "structure": {"method": "A learned potential's quench, relaxed in r²SCAN by VASP.", "cubic_cell_side_angstrom": 12.325, "positions_angstrom": {"Ni": [[7.06, 1.94, 0.61], [10.55, 2.18, 3.78], [8.59, 8.62, 3.99], [9.93, 0.68, 1.7], [8.84, 2.18, 6.02], [3.51, 1.48, 4.28], [9.41, 10.78, 2.98], [12.23, 6.25, 10.44], [4.68, 5.3, 12.15], [5.91, 9.58, 0.23], [9.2, 8.77, 1.69], [3.3, 6.79, 6.99], [11.07, 8.77, 7.14], [9.67, 6.56, 10.46], [9.01, 4.57, 7.0], [11.81, 10.63, 5.44], [10.73, 2.76, 7.65], [1.09, 5.14, 6.38], [11.07, 4.43, 2.95], [3.58, 6.88, 10.58], [5.02, 6.0, 3.58], [0.09, 0.23, 0.56], [8.44, 6.41, 0.41], [7.05, 8.44, 5.99], [7.25, 6.65, 4.2], [1.13, 0.4, 5.1], [1.73, 8.11, 3.46], [1.47, 7.81, 11.82], [1.69, 0.57, 9.27], [4.46, 11.48, 4.47], [10.5, 11.04, 7.87], [3.07, 9.53, 6.93], [5.44, 0.74, 8.12], [12.08, 6.36, 4.5]], "Zr": [[11.1, 4.13, 5.5], [2.08, 5.23, 8.68], [3.64, 9.25, 11.41], [3.58, 11.18, 9.07], [10.64, 4.89, 12.15], [5.08, 3.44, 4.14], [6.68, 1.38, 10.42], [3.23, 0.45, 6.57], [7.56, 11.59, 0.73], [10.01, 1.73, 11.77], [3.54, 7.03, 1.5], [6.27, 10.6, 10.12], [6.15, 7.22, 11.32], [2.37, 0.52, 2.11], [8.96, 3.26, 1.79], [1.99, 5.15, 11.73], [7.86, 6.13, 8.74], [9.24, 10.47, 5.73], [11.33, 7.84, 0.25], [12.09, 3.48, 9.99], [5.87, 5.99, 6.26], [4.08, 12.23, 11.88], [5.96, 10.69, 6.85], [0.96, 7.9, 6.19], [1.67, 8.17, 9.21], [2.04, 10.48, 4.46], [9.09, 11.37, 10.28], [11.48, 0.61, 9.33], [6.72, 3.29, 7.66], [8.41, 0.78, 3.75], [6.35, 4.91, 1.76], [4.22, 10.19, 2.07], [3.67, 2.34, 9.35], [2.67, 5.89, 4.51], [6.68, 7.96, 2.06], [5.09, 5.1, 9.43], [1.65, 1.85, 11.59], [2.93, 3.92, 2.09], [8.58, 8.77, 11.48], [9.48, 7.07, 5.85], [8.05, 4.17, 4.63], [1.04, 10.95, 11.03], [6.16, 1.06, 5.66], [4.98, 8.2, 8.37], [0.57, 6.03, 2.07], [4.62, 2.84, 0.0], [10.63, 10.72, 0.54], [9.15, 3.17, 9.36], [11.36, 8.79, 3.57], [1.3, 2.92, 4.37], [4.52, 8.5, 4.9], [6.75, 10.48, 3.72], [12.16, 2.69, 1.54], [9.5, 6.31, 2.71], [5.46, 0.9, 2.44], [8.29, 9.03, 8.28], [1.06, 2.53, 7.43], [11.1, 0.85, 6.05], [11.15, 8.98, 9.68], [11.77, 12.13, 3.16], [7.51, 4.35, 11.38], [11.24, 6.05, 8.18], [8.34, 0.45, 7.83], [1.31, 9.69, 1.41], [0.8, 10.86, 7.59], [3.75, 3.67, 6.68]]}}, "density": {"method": "The volume that VASP's r²SCAN gave after the learned potential's quench.", "known_error": "Against 31 measured amorphous metals it was 3% high on average, and its root-mean-square error in a change was 9%.", "g_per_cm3": 7.11}, "resistivity": {"method": "Calculated by the Kubo–Greenwood formula, in r²SCAN without spin, by our plane-wave PAW DFT code, at 500 eV on a shifted 3×3×3 mesh. The formula's delta function is broadened to a half-width of 0.1 eV at 1/e of its height. The conductivity is averaged over the axes. The structure is VASP's relaxed one, with no thermal motion, so the temperature enters only by the Fermi function. Spin–orbit coupling, localisation beyond the cell, and a real sample's impurities, voids and surfaces are left out.", "known_error": "It narrowly missed our bar on 93 measured amorphous metals with under 40% of Mn, Fe and Co. It was about 10% low on average, and the root-mean-square error of the logarithm was 26% (32% among films), against 53% for one constant. By a split made afterwards, the 71 that are based on transition metals give 21% against 28%, with 83% of clearly different pairs in the right order, where our bar is 85%. All ten that measure over 300 µΩ cm came out at 0.4 to 0.7 of that. Only one of the 93 held nitrogen, and none was a boride or phosphide of an early transition metal.", "at_300_k_microohm_cm": 166.0, "at_other_broadenings_microohm_cm": {"0.05 eV": 168.0, "0.2 eV": 163.0, "0.4 eV": 154.0}, "notes_on_the_results": {"cautions": ["Among the checked alloys that were calculated at 100 to 200 µΩ cm, one constant did as well as this method (22%), so a small difference from another such alloy may not be real."]}}, "density_of_states": {"method": "Our sums over the same levels, in r²SCAN without spin, by our plane-wave PAW DFT code, each broadened by exp(−x²/s²) with s = 0.15 eV, and counting both spins.", "known_error": "It wasn't checked against measurements. A measured Sommerfeld coefficient is larger than the bare one, by the electrons' coupling to vibrations and spins.", "at_the_fermi_level_per_ev_and_atom": 0.94}, "run_times": ["r²SCAN ground state and Kubo–Greenwood sums in our DFT code (100 atoms): 372 s on 16 vCPUs (AMD EPYC)."]}